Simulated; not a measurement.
{"material": "amorphous Ta₄₆Si₃₆Hf₁₈ oxide", "family": "amorphous high-κ oxides", "design": {"base": "Ta", "second": "Si", "second_percent": 36, "third": "Hf", "third_percent": 18, "fourth": null, "fourth_percent": 0, "nitrogen": 0}, "nominal_atomic_percent": {"Hf": 5.57, "O": 69.04, "Si": 11.15, "Ta": 14.24}, "method": "One cell of this glass, which learned potentials quenched from the melt and DFT then relaxed. One cell's values scatter about the glass's. Springs kept the hot anions from pairing. So fast a quench leaves more disorder than a real glass has, and the composition may really crystallise or unmix. VASP then calculated the cells in r²SCAN+rVV10 at one k-point, without spin. A cell counts as relaxed if no force is over 0.15 eV/Å. A learned potential proposes how the ions follow a strain or a field, and directions in which it slides are pinned. That can leave one cell's modulus a fifth too high. The moduli are Voigt's averages, an upper bound. Neighbours are counted within 1.32 times the cation's usual distance to its three nearest anions, and their means are over the cations. The mean bond length averages each kind of bond's median. The formation energy is from the elements' crystals and molecules, whose runs had their own cutoff and k-meshes, with no correction. The electrons' responses are plain r²SCAN's. The spectrum is of independent electrons on a finer mesh, with the empty bands raised by HSE06's shift. Tauc's line is fitted where α is 30,000 to 200,000 per cm, and no gap is given where it ends well below the cells' lowest transitions. The index is at 633 nm, from ε∞ in a finite field, with that spectrum's dispersion.", "check_against_measurements": {"summary": "Against measurements on dense films and bulk glasses of oxides and oxynitrides, this method's mean error, and its root-mean-square error in a change, were: density 1% low and 5% (45 cases); Young's modulus 18% low and 21% (29 cases); index 1% high and 3% (34 cases); dielectric constant κ 3% low and 37% (76 cases); Tauc gap 13% low and 23% (31 cases, and 1 with no value). Over amorphous materials of all sorts, they were 1% high and 2% for 50 bond lengths, and 1% high and 13% for 53 coordination numbers. No formation energy or thermal conductivity was compared.", "properties": {"density": {"bar": "met", "least_change_taken_as_resolved": "12%"}, "Young's modulus": {"bar": "missed, with an error in a change of 21% (23% among films), against a bar of 11% and 64% for predicting no change", "least_change_taken_as_resolved": "26%"}, "refractive index": {"bar": "missed, with an error in a change of 4.1% among films, against a bar of 3.5% and 19% for predicting no change", "least_change_taken_as_resolved": "7%"}, "dielectric constant κ": {"bar": "missed, with an error in a change of 37% (45% among films), against a bar of 15% and 90% for predicting no change", "least_change_taken_as_resolved": "57%"}, "Tauc gap": {"bar": "missed, with an error in a change of 23%, against a bar of 9% and 39% for predicting no change", "least_change_taken_as_resolved": "26%"}, "mean bond length": {"bar": "missed, with an error in a change of 2.7% among films, against a bar of 2% and 22% for predicting no change", "least_change_taken_as_resolved": "4%"}, "mean coordination number": {"bar": "missed, with an error in a change of 13% (15% among films), against a bar of 10% and 69% for predicting no change", "least_change_taken_as_resolved": "17%"}}}, "atoms_in_the_cell": {"Hf": 5, "O": 67, "Si": 11, "Ta": 14}, "density_g_per_cm3": 5.737, "youngs_modulus_gpa": 74.74, "mean_coordination": 5.0, "mean_bond_length_angstrom": 1.88, "formation_energy_ev_per_atom": -3.073, "static_dielectric_constant": 10.874, "refractive_index": 1.85, "tauc_gap_ev": 4.925, "bulk_modulus_gpa": 55.504, "shear_modulus_gpa": 29.297, "electronic_dielectric_constant": 3.317, "hse06_gap_between_levels_at_gamma_ev": 5.024, "failures": [], "structure_from_the_learned_potential": {"cubic_cell_side_angstrom": 11.276, "positions_angstrom": {"Hf": [[4.864, 8.634, 4.97], [0.092, 3.812, 8.444], [5.245, 3.649, 0.516], [8.887, 9.385, 10.551], [3.949, 0.625, 6.419]], "O": [[5.372, 3.366, 2.529], [0.696, 9.761, 7.461], [10.997, 8.497, 0.173], [3.46, 7.364, 11.114], [3.283, 4.17, 0.609], [5.086, 6.99, 6.033], [9.797, 11.097, 11.273], [8.243, 1.351, 5.399], [5.474, 1.56, 0.54], [2.751, 1.148, 10.65], [6.716, 4.846, 10.865], [1.147, 6.116, 0.471], [5.009, 0.849, 8.531], [2.325, 4.313, 5.311], [5.026, 5.803, 1.413], [7.217, 10.612, 10.242], [7.441, 10.905, 7.455], [5.782, 0.985, 5.627], [4.696, 3.184, 9.872], [1.92, 3.459, 9.302], [3.502, 2.729, 7.207], [2.594, 9.473, 9.371], [6.775, 9.414, 4.95], [9.659, 10.102, 6.156], [10.087, 1.512, 2.804], [9.925, 6.081, 1.665], [9.463, 3.18, 0.885], [8.47, 9.458, 1.334], [7.954, 1.794, 9.987], [4.808, 10.15, 11.053], [4.0, 10.027, 6.01], [8.844, 5.75, 5.32], [10.454, 2.314, 9.347], [9.643, 9.582, 8.763], [7.222, 7.366, 1.493], [2.535, 0.44, 7.957], [1.338, 8.256, 2.313], [10.275, 7.74, 7.004], [3.686, 8.818, 3.364], [1.612, 10.414, 0.693], [4.507, 8.204, 8.246], [6.136, 10.178, 2.259], [2.653, 1.557, 5.209], [6.522, 3.492, 5.037], [0.678, 11.175, 9.664], [0.176, 6.221, 4.468], [10.017, 4.136, 3.371], [10.95, 10.106, 2.336], [0.289, 1.534, 0.376], [8.028, 6.422, 8.149], [7.055, 2.366, 7.469], [0.319, 5.608, 7.139], [5.947, 7.521, 3.468], [10.686, 5.292, 9.888], [7.935, 0.784, 1.24], [7.855, 2.777, 2.952], [2.796, 6.29, 2.84], [2.239, 7.584, 4.997], [9.555, 4.202, 7.57], [7.091, 5.242, 3.066], [6.076, 7.845, 10.26], [5.459, 5.85, 8.523], [8.937, 7.766, 3.593], [8.5, 10.51, 3.654], [0.837, 2.852, 6.841], [8.826, 7.287, 10.513], [2.993, 6.202, 7.28]], "Si": [[1.635, 10.507, 8.558], [4.534, 6.753, 7.518], [2.463, 7.809, 3.381], [9.384, 2.95, 2.511], [2.25, 2.842, 6.099], [10.418, 9.286, 7.382], [6.634, 3.702, 3.421], [1.333, 0.472, 11.051], [6.877, 2.16, 5.865], [6.222, 6.396, 2.3], [0.627, 9.307, 1.322]], "Ta": [[9.467, 5.954, 7.051], [6.912, 6.3, 9.72], [9.414, 11.153, 2.129], [8.012, 10.763, 5.622], [4.197, 8.717, 10.06], [6.263, 11.2, 0.677], [9.707, 1.77, 10.904], [10.548, 6.517, 11.263], [6.865, 0.92, 8.711], [7.463, 8.764, 2.871], [2.93, 5.924, 0.996], [1.682, 5.961, 5.903], [9.827, 6.026, 3.665], [3.305, 2.249, 9.171]]}}, "structure_relaxed_by_dft": {"cubic_cell_side_angstrom": 11.164, "positions_angstrom": {"Hf": [[4.681, 8.424, 4.816], [0.15, 3.687, 8.305], [5.353, 3.5, 0.459], [8.253, 9.301, 10.414], [3.889, 0.535, 6.268]], "O": [[5.67, 3.25, 2.401], [0.557, 9.57, 7.487], [11.04, 8.34, 0.052], [3.65, 7.189, 10.836], [3.438, 4.02, 0.273], [5.044, 6.858, 5.999], [9.421, 11.09, 11.16], [8.174, 1.4, 5.486], [5.108, 1.45, 0.756], [2.734, 1.042, 10.508], [6.719, 4.822, 10.761], [1.237, 5.966, 0.203], [4.768, 0.607, 8.258], [2.451, 4.37, 5.29], [4.998, 5.643, 1.468], [6.844, 10.821, 10.238], [7.277, 11.052, 7.58], [5.774, 0.918, 5.545], [5.072, 2.629, 9.658], [2.01, 3.339, 9.123], [3.541, 2.649, 7.08], [2.608, 9.391, 9.277], [6.604, 9.281, 5.033], [9.376, 9.948, 6.236], [10.172, 1.484, 2.727], [9.937, 6.111, 1.582], [9.466, 3.228, 0.896], [8.031, 9.56, 1.302], [7.807, 2.044, 10.016], [4.672, 9.937, 0.051], [3.759, 9.875, 5.724], [8.837, 5.641, 5.174], [10.383, 2.17, 9.15], [9.342, 9.485, 8.814], [7.028, 7.416, 1.442], [2.345, 0.448, 7.812], [1.198, 8.135, 2.358], [10.025, 7.588, 7.127], [3.746, 8.473, 3.004], [1.582, 10.319, 0.827], [4.62, 8.364, 8.059], [5.876, 10.086, 2.571], [2.705, 1.587, 5.022], [6.43, 3.505, 4.967], [0.612, 10.967, 9.666], [0.265, 6.392, 4.503], [10.349, 4.204, 3.265], [10.571, 9.874, 2.172], [0.3, 1.548, 0.379], [7.875, 6.062, 8.054], [6.763, 2.513, 7.433], [0.32, 5.514, 7.039], [5.986, 7.319, 3.558], [10.544, 5.237, 9.602], [7.634, 0.93, 1.501], [8.163, 2.876, 3.212], [2.622, 6.044, 2.602], [2.507, 7.435, 4.835], [9.513, 3.967, 7.34], [7.237, 5.222, 2.939], [6.378, 8.158, 9.992], [5.309, 5.996, 8.653], [8.877, 7.738, 3.497], [8.336, 10.444, 3.723], [0.885, 2.832, 6.656], [8.707, 7.182, 10.383], [2.921, 6.353, 7.35]], "Si": [[1.541, 10.363, 8.502], [4.505, 6.835, 7.5], [2.454, 7.571, 3.181], [9.6, 3.001, 2.515], [2.316, 2.84, 5.954], [10.14, 9.152, 7.454], [6.819, 3.698, 3.396], [1.307, 0.432, 11.004], [6.782, 2.199, 5.843], [6.214, 6.313, 2.271], [0.553, 9.171, 1.304]], "Ta": [[9.386, 5.748, 6.953], [6.952, 6.31, 9.666], [9.183, 11.138, 2.163], [7.746, 10.719, 5.75], [4.257, 8.705, 9.923], [6.048, 11.086, 0.954], [9.614, 1.805, 10.762], [10.508, 6.467, 11.03], [6.549, 1.212, 8.82], [7.307, 8.735, 2.977], [3.001, 5.754, 0.772], [1.741, 5.971, 5.898], [9.864, 6.063, 3.589], [3.34, 2.039, 9.006]]}}, "run_times": ["melt and quench on the learned potential PET-MAD-S 1.6 (with VASP's single points, to correct its pressure), 6 runs (97 to 100 atoms): 4,128 to 7,981 s each on 4 vCPUs (AMD EPYC, Intel Xeon).", "r²SCAN+rVV10 relaxation in VASP, 6 runs (97 to 100 atoms): 592 to 3,566 s each on 16 vCPUs (AMD EPYC, Intel Xeon).", "r²SCAN response to a field in VASP, 4 runs (97 to 100 atoms): 2,108 to 3,222 s each on 16 vCPUs (AMD EPYC).", "r²SCAN response to a field in VASP (again, by damped steps, as the Born charges had missed their sum rule), 3 runs (97 to 100 atoms): 3,183 to 4,576 s each on 16 vCPUs (AMD EPYC).", "r²SCAN+rVV10 force constants in VASP, 4 runs (97 to 100 atoms): 455 to 626 s each on 16 vCPUs (AMD EPYC, Intel Xeon).", "r²SCAN+rVV10 elastic constants in VASP, 6 runs (97 to 100 atoms): 1,067 to 2,169 s each on 16 vCPUs (AMD EPYC, Intel Xeon).", "HSE06 levels in VASP, 4 runs (97 to 100 atoms): 170 to 312 s each on 16 vCPUs (AMD EPYC, Intel Xeon).", "r²SCAN optical spectrum in VASP, 4 runs (97 to 100 atoms): 656 to 1,224 s each on 16 vCPUs (AMD EPYC, Intel Xeon)."]}